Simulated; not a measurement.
{"series": "A molecule breaks one of a surface atom's bonds (the proton's relay: none; the surface: Si(111), with one H on each top Si atom; the site: 1; the bond: to *Si (a back bond); the atom's end groups: I₃; the atom's bonds to the solid: 1; the added atom: Si)", "what_changes": "the etchant", "about": "These values are gathered from the members' own records, and the series may have further members that aren't given here. A pair of members is compared in the methods that have both. The methods disagree on it if two put it in opposite orders, each by more than any stated margin, and it's otherwise too close to tell if one is within that margin. Signs are counted likewise. A percentage is null where the mean size is within the margin. Agreement between methods doesn't show that they're right.", "quantities": [{"quantity": "the barrier from the lowest earlier minimum on the surface to the saddle, in eV", "methods_and_checks": [{"for": ["HCl", "HF", "H₂O"], "about": "Plane-wave PAW DFT on slabs in VASP 6.6.1, with no zero-point terms. A learned potential proposed the structures, r²SCAN+rVV10 converged them, and any other method is a single point on those. Where 17 saddles from the same search were set against experiments, mostly for small molecules on silicon and metals, r²SCAN+rVV10's energy from the gas was off by 0.38 eV on average (70% of their mean size), and too low in 16. Against seven measured activation energies of eliminations from silanes, halodisilanes and germanes in the gas, r²SCAN+rVV10 with zero-point terms was off by 0.18 eV on average (8%), and missed our mark on the changes between like reactions (0.28 eV off, or about 100% of their mean size). On those molecules ωB97M-V (7%) and CCSD(T) (5%) met our marks. The highest step of one atom's removal didn't predict the measured activation energies of eight whole etches of Si and SiO₂, and missed our mark. Three of those, all by halogens or their atoms, had a stage for which no path to a stable product was found, and the other five were off by 0.8 eV on average (about 80%). These checks, and any counts of repeated searches, are from calculations in our DFT code, another code. The quickest 26 of 28 steps that were searched afresh in both codes had the same sort of outcome, though in one a search found only a part of the path. Their r²SCAN+rVV10 barriers and other energies differed by a mean 0.018 eV (under 2%), and by at most 0.05 eV but for two reaction energies (0.13 and 0.28 eV), whose searches probably found different products. The other 2 weren't compared. RPBE has no dispersion term, so can put a state that dispersion binds, as it does a large adsorbed molecule, far too high. The methods' agreement is therefore also counted without it. A value “on a cluster” is a hybrid's on the slab, corrected to the named method on a cluster that is cut from it, and so isn't independent of that hybrid's."}, {"for": ["HI"], "about": "Plane-wave PAW DFT on slabs in VASP 6.6.1, with no zero-point terms. A learned potential proposed the structures, r²SCAN+rVV10 converged them, and any other method is a single point on those. Where 17 saddles from the same search were set against experiments, mostly for small molecules on silicon and metals, r²SCAN+rVV10's energy from the gas was off by 0.38 eV on average (70% of their mean size), and too low in 16. Against seven measured activation energies of eliminations from silanes, halodisilanes and germanes in the gas, r²SCAN+rVV10 with zero-point terms was off by 0.18 eV on average (8%), and missed our mark on the changes between like reactions (0.28 eV off, or about 100% of their mean size). On those molecules ωB97M-V (7%) and CCSD(T) (5%) met our marks. The highest step of one atom's removal didn't predict the measured activation energies of eight whole etches of Si and SiO₂, and missed our mark. Three of those, all by halogens or their atoms, had a stage for which no path to a stable product was found, and the other five were off by 0.8 eV on average (about 80%). These checks, and any counts of repeated searches, are from calculations in our DFT code, another code. The quickest 26 of 28 steps that were searched afresh in both codes had the same sort of outcome, though in one a search found only a part of the path. Their r²SCAN+rVV10 barriers and other energies differed by a mean 0.018 eV (under 2%), and by at most 0.05 eV but for two reaction energies (0.13 and 0.28 eV), whose searches probably found different products. The other 2 weren't compared. RPBE has no dispersion term, so can put a state that dispersion binds, as it does a large adsorbed molecule, far too high. The methods' agreement is therefore also counted without it."}], "members": [{"member": "HCl", "note": "Its own record lists a doubt.", "r²SCAN+rVV10": 2.33, "HSE06-D3(BJ)": 2.5, "rev-vdW-DF2": 2.16, "RPBE": 2.32, "ωB97M-V on a cluster": 2.64}, {"member": "HF", "note": "Its own record lists a doubt.", "r²SCAN+rVV10": 1.96, "HSE06-D3(BJ)": 2.25, "rev-vdW-DF2": 1.88, "RPBE": 1.95, "ωB97M-V on a cluster": 2.26}, {"member": "HI", "note": "No path was found."}, {"member": "H₂O", "note": "Its own record lists a doubt.", "r²SCAN+rVV10": 1.84, "HSE06-D3(BJ)": 1.99, "rev-vdW-DF2": 1.81, "RPBE": 1.73, "ωB97M-V on a cluster": 2.04}], "agreement": {"margin": 0.03, "all methods but RPBE and ωB97M-V on a cluster": {"on_each_member's_sign": {"agree": 3, "disagree": 0}, "on_each_pair's_order": {"agree": 3, "disagree": 0}}, "all methods": {"on_each_member's_sign": {"agree": 3, "disagree": 0}, "on_each_pair's_order": {"agree": 3, "disagree": 0}}, "HSE06-D3(BJ) against r²SCAN+rVV10": {"on_each_member's_sign": {"agree": 3, "disagree": 0}, "on_each_pair's_order": {"agree": 3, "disagree": 0}, "mean_difference": 0.203, "mean_absolute_difference_as_percent_of_the_mean_size": 10.0, "mean_absolute_difference_in_changes_between_members_as_percent_of_their_mean_size": 28.6}, "rev-vdW-DF2 against r²SCAN+rVV10": {"on_each_member's_sign": {"agree": 3, "disagree": 0}, "on_each_pair's_order": {"agree": 3, "disagree": 0}, "mean_difference": -0.0933, "mean_absolute_difference_as_percent_of_the_mean_size": 4.6, "mean_absolute_difference_in_changes_between_members_as_percent_of_their_mean_size": 28.6}, "RPBE against r²SCAN+rVV10": {"on_each_member's_sign": {"agree": 3, "disagree": 0}, "on_each_pair's_order": {"agree": 3, "disagree": 0}, "mean_difference": -0.0433, "mean_absolute_difference_as_percent_of_the_mean_size": 2.1, "mean_absolute_difference_in_changes_between_members_as_percent_of_their_mean_size": 20.4}, "ωB97M-V on a cluster against r²SCAN+rVV10": {"on_each_member's_sign": {"agree": 3, "disagree": 0}, "on_each_pair's_order": {"agree": 3, "disagree": 0}, "mean_difference": 0.27, "mean_absolute_difference_as_percent_of_the_mean_size": 13.2, "mean_absolute_difference_in_changes_between_members_as_percent_of_their_mean_size": 22.4}}}, {"quantity": "the largest rise on the whole way from the reactants to the products, any desorption included, in eV", "methods_and_checks": [{"for": ["HCl", "HF", "H₂O"], "about": "Plane-wave PAW DFT on slabs in VASP 6.6.1, with no zero-point terms. A learned potential proposed the structures, r²SCAN+rVV10 converged them, and any other method is a single point on those. Where 17 saddles from the same search were set against experiments, mostly for small molecules on silicon and metals, r²SCAN+rVV10's energy from the gas was off by 0.38 eV on average (70% of their mean size), and too low in 16. Against seven measured activation energies of eliminations from silanes, halodisilanes and germanes in the gas, r²SCAN+rVV10 with zero-point terms was off by 0.18 eV on average (8%), and missed our mark on the changes between like reactions (0.28 eV off, or about 100% of their mean size). On those molecules ωB97M-V (7%) and CCSD(T) (5%) met our marks. The highest step of one atom's removal didn't predict the measured activation energies of eight whole etches of Si and SiO₂, and missed our mark. Three of those, all by halogens or their atoms, had a stage for which no path to a stable product was found, and the other five were off by 0.8 eV on average (about 80%). These checks, and any counts of repeated searches, are from calculations in our DFT code, another code. The quickest 26 of 28 steps that were searched afresh in both codes had the same sort of outcome, though in one a search found only a part of the path. Their r²SCAN+rVV10 barriers and other energies differed by a mean 0.018 eV (under 2%), and by at most 0.05 eV but for two reaction energies (0.13 and 0.28 eV), whose searches probably found different products. The other 2 weren't compared. RPBE has no dispersion term, so can put a state that dispersion binds, as it does a large adsorbed molecule, far too high. The methods' agreement is therefore also counted without it. A value “on a cluster” is a hybrid's on the slab, corrected to the named method on a cluster that is cut from it, and so isn't independent of that hybrid's."}, {"for": ["HI"], "about": "Plane-wave PAW DFT on slabs in VASP 6.6.1, with no zero-point terms. A learned potential proposed the structures, r²SCAN+rVV10 converged them, and any other method is a single point on those. Where 17 saddles from the same search were set against experiments, mostly for small molecules on silicon and metals, r²SCAN+rVV10's energy from the gas was off by 0.38 eV on average (70% of their mean size), and too low in 16. Against seven measured activation energies of eliminations from silanes, halodisilanes and germanes in the gas, r²SCAN+rVV10 with zero-point terms was off by 0.18 eV on average (8%), and missed our mark on the changes between like reactions (0.28 eV off, or about 100% of their mean size). On those molecules ωB97M-V (7%) and CCSD(T) (5%) met our marks. The highest step of one atom's removal didn't predict the measured activation energies of eight whole etches of Si and SiO₂, and missed our mark. Three of those, all by halogens or their atoms, had a stage for which no path to a stable product was found, and the other five were off by 0.8 eV on average (about 80%). These checks, and any counts of repeated searches, are from calculations in our DFT code, another code. The quickest 26 of 28 steps that were searched afresh in both codes had the same sort of outcome, though in one a search found only a part of the path. Their r²SCAN+rVV10 barriers and other energies differed by a mean 0.018 eV (under 2%), and by at most 0.05 eV but for two reaction energies (0.13 and 0.28 eV), whose searches probably found different products. The other 2 weren't compared. RPBE has no dispersion term, so can put a state that dispersion binds, as it does a large adsorbed molecule, far too high. The methods' agreement is therefore also counted without it."}], "members": [{"member": "HCl", "note": "Its own record lists a doubt.", "r²SCAN+rVV10": 2.33, "HSE06-D3(BJ)": 2.5, "rev-vdW-DF2": 2.16, "RPBE": 2.37, "ωB97M-V on a cluster": 2.64}, {"member": "HF", "note": "Its own record lists a doubt.", "r²SCAN+rVV10": 1.96, "HSE06-D3(BJ)": 2.25, "rev-vdW-DF2": 1.88, "RPBE": 1.95, "ωB97M-V on a cluster": 2.26}, {"member": "HI", "note": "No path was found."}, {"member": "H₂O", "note": "Its own record lists a doubt.", "r²SCAN+rVV10": 1.84, "HSE06-D3(BJ)": 1.99, "rev-vdW-DF2": 1.81, "RPBE": 1.77, "ωB97M-V on a cluster": 2.04}], "agreement": {"margin": 0.03, "all methods but RPBE and ωB97M-V on a cluster": {"on_each_member's_sign": {"agree": 3, "disagree": 0}, "on_each_pair's_order": {"agree": 3, "disagree": 0}}, "all methods": {"on_each_member's_sign": {"agree": 3, "disagree": 0}, "on_each_pair's_order": {"agree": 3, "disagree": 0}}, "HSE06-D3(BJ) against r²SCAN+rVV10": {"on_each_member's_sign": {"agree": 3, "disagree": 0}, "on_each_pair's_order": {"agree": 3, "disagree": 0}, "mean_difference": 0.203, "mean_absolute_difference_as_percent_of_the_mean_size": 10.0, "mean_absolute_difference_in_changes_between_members_as_percent_of_their_mean_size": 28.6}, "rev-vdW-DF2 against r²SCAN+rVV10": {"on_each_member's_sign": {"agree": 3, "disagree": 0}, "on_each_pair's_order": {"agree": 3, "disagree": 0}, "mean_difference": -0.0933, "mean_absolute_difference_as_percent_of_the_mean_size": 4.6, "mean_absolute_difference_in_changes_between_members_as_percent_of_their_mean_size": 28.6}, "RPBE against r²SCAN+rVV10": {"on_each_member's_sign": {"agree": 3, "disagree": 0}, "on_each_pair's_order": {"agree": 3, "disagree": 0}, "mean_difference": -0.0133, "mean_absolute_difference_as_percent_of_the_mean_size": 2.0, "mean_absolute_difference_in_changes_between_members_as_percent_of_their_mean_size": 22.4}, "ωB97M-V on a cluster against r²SCAN+rVV10": {"on_each_member's_sign": {"agree": 3, "disagree": 0}, "on_each_pair's_order": {"agree": 3, "disagree": 0}, "mean_difference": 0.27, "mean_absolute_difference_as_percent_of_the_mean_size": 13.2, "mean_absolute_difference_in_changes_between_members_as_percent_of_their_mean_size": 22.4}}}, {"quantity": "the saddle's energy from the gas, in eV", "methods_and_checks": [{"for": ["HCl", "HF", "H₂O"], "about": "Plane-wave PAW DFT on slabs in VASP 6.6.1, with no zero-point terms. A learned potential proposed the structures, r²SCAN+rVV10 converged them, and any other method is a single point on those. Where 17 saddles from the same search were set against experiments, mostly for small molecules on silicon and metals, r²SCAN+rVV10's energy from the gas was off by 0.38 eV on average (70% of their mean size), and too low in 16. Against seven measured activation energies of eliminations from silanes, halodisilanes and germanes in the gas, r²SCAN+rVV10 with zero-point terms was off by 0.18 eV on average (8%), and missed our mark on the changes between like reactions (0.28 eV off, or about 100% of their mean size). On those molecules ωB97M-V (7%) and CCSD(T) (5%) met our marks. The highest step of one atom's removal didn't predict the measured activation energies of eight whole etches of Si and SiO₂, and missed our mark. Three of those, all by halogens or their atoms, had a stage for which no path to a stable product was found, and the other five were off by 0.8 eV on average (about 80%). These checks, and any counts of repeated searches, are from calculations in our DFT code, another code. The quickest 26 of 28 steps that were searched afresh in both codes had the same sort of outcome, though in one a search found only a part of the path. Their r²SCAN+rVV10 barriers and other energies differed by a mean 0.018 eV (under 2%), and by at most 0.05 eV but for two reaction energies (0.13 and 0.28 eV), whose searches probably found different products. The other 2 weren't compared. RPBE has no dispersion term, so can put a state that dispersion binds, as it does a large adsorbed molecule, far too high. The methods' agreement is therefore also counted without it. A value “on a cluster” is a hybrid's on the slab, corrected to the named method on a cluster that is cut from it, and so isn't independent of that hybrid's."}, {"for": ["HI"], "about": "Plane-wave PAW DFT on slabs in VASP 6.6.1, with no zero-point terms. A learned potential proposed the structures, r²SCAN+rVV10 converged them, and any other method is a single point on those. Where 17 saddles from the same search were set against experiments, mostly for small molecules on silicon and metals, r²SCAN+rVV10's energy from the gas was off by 0.38 eV on average (70% of their mean size), and too low in 16. Against seven measured activation energies of eliminations from silanes, halodisilanes and germanes in the gas, r²SCAN+rVV10 with zero-point terms was off by 0.18 eV on average (8%), and missed our mark on the changes between like reactions (0.28 eV off, or about 100% of their mean size). On those molecules ωB97M-V (7%) and CCSD(T) (5%) met our marks. The highest step of one atom's removal didn't predict the measured activation energies of eight whole etches of Si and SiO₂, and missed our mark. Three of those, all by halogens or their atoms, had a stage for which no path to a stable product was found, and the other five were off by 0.8 eV on average (about 80%). These checks, and any counts of repeated searches, are from calculations in our DFT code, another code. The quickest 26 of 28 steps that were searched afresh in both codes had the same sort of outcome, though in one a search found only a part of the path. Their r²SCAN+rVV10 barriers and other energies differed by a mean 0.018 eV (under 2%), and by at most 0.05 eV but for two reaction energies (0.13 and 0.28 eV), whose searches probably found different products. The other 2 weren't compared. RPBE has no dispersion term, so can put a state that dispersion binds, as it does a large adsorbed molecule, far too high. The methods' agreement is therefore also counted without it."}], "members": [{"member": "HCl", "note": "Its own record lists a doubt.", "r²SCAN+rVV10": 2.1, "HSE06-D3(BJ)": 2.23, "rev-vdW-DF2": 1.92, "RPBE": 2.37, "ωB97M-V on a cluster": 2.42}, {"member": "HF", "note": "Its own record lists a doubt.", "r²SCAN+rVV10": 1.71, "HSE06-D3(BJ)": 2.04, "rev-vdW-DF2": 1.66, "RPBE": 1.9, "ωB97M-V on a cluster": 2.07}, {"member": "HI", "note": "No path was found."}, {"member": "H₂O", "note": "Its own record lists a doubt.", "r²SCAN+rVV10": 1.6, "HSE06-D3(BJ)": 1.78, "rev-vdW-DF2": 1.6, "RPBE": 1.77, "ωB97M-V on a cluster": 1.85}], "agreement": {"margin": 0.03, "all methods but RPBE and ωB97M-V on a cluster": {"on_each_member's_sign": {"agree": 3, "disagree": 0}, "on_each_pair's_order": {"agree": 3, "disagree": 0}}, "all methods": {"on_each_member's_sign": {"agree": 3, "disagree": 0}, "on_each_pair's_order": {"agree": 3, "disagree": 0}}, "HSE06-D3(BJ) against r²SCAN+rVV10": {"on_each_member's_sign": {"agree": 3, "disagree": 0}, "on_each_pair's_order": {"agree": 3, "disagree": 0}, "mean_difference": 0.213, "mean_absolute_difference_as_percent_of_the_mean_size": 11.8, "mean_absolute_difference_in_changes_between_members_as_percent_of_their_mean_size": 40.0}, "rev-vdW-DF2 against r²SCAN+rVV10": {"on_each_member's_sign": {"agree": 3, "disagree": 0}, "on_each_pair's_order": {"agree": 3, "disagree": 0}, "mean_difference": -0.0767, "mean_absolute_difference_as_percent_of_the_mean_size": 4.3, "mean_absolute_difference_in_changes_between_members_as_percent_of_their_mean_size": 36.0}, "RPBE against r²SCAN+rVV10": {"on_each_member's_sign": {"agree": 3, "disagree": 0}, "on_each_pair's_order": {"agree": 3, "disagree": 0}, "mean_difference": 0.21, "mean_absolute_difference_as_percent_of_the_mean_size": 11.6, "mean_absolute_difference_in_changes_between_members_as_percent_of_their_mean_size": 20.0}, "ωB97M-V on a cluster against r²SCAN+rVV10": {"on_each_member's_sign": {"agree": 3, "disagree": 0}, "on_each_pair's_order": {"agree": 3, "disagree": 0}, "mean_difference": 0.31, "mean_absolute_difference_as_percent_of_the_mean_size": 17.2, "mean_absolute_difference_in_changes_between_members_as_percent_of_their_mean_size": 22.0}}}, {"quantity": "the adsorption energy, in eV", "methods_and_checks": [{"for": ["HCl", "HF", "H₂O"], "about": "Plane-wave PAW DFT on slabs in VASP 6.6.1, with no zero-point terms. A learned potential proposed the structures, r²SCAN+rVV10 converged them, and any other method is a single point on those. Where 17 saddles from the same search were set against experiments, mostly for small molecules on silicon and metals, r²SCAN+rVV10's energy from the gas was off by 0.38 eV on average (70% of their mean size), and too low in 16. Against seven measured activation energies of eliminations from silanes, halodisilanes and germanes in the gas, r²SCAN+rVV10 with zero-point terms was off by 0.18 eV on average (8%), and missed our mark on the changes between like reactions (0.28 eV off, or about 100% of their mean size). On those molecules ωB97M-V (7%) and CCSD(T) (5%) met our marks. The highest step of one atom's removal didn't predict the measured activation energies of eight whole etches of Si and SiO₂, and missed our mark. Three of those, all by halogens or their atoms, had a stage for which no path to a stable product was found, and the other five were off by 0.8 eV on average (about 80%). These checks, and any counts of repeated searches, are from calculations in our DFT code, another code. The quickest 26 of 28 steps that were searched afresh in both codes had the same sort of outcome, though in one a search found only a part of the path. Their r²SCAN+rVV10 barriers and other energies differed by a mean 0.018 eV (under 2%), and by at most 0.05 eV but for two reaction energies (0.13 and 0.28 eV), whose searches probably found different products. The other 2 weren't compared. RPBE has no dispersion term, so can put a state that dispersion binds, as it does a large adsorbed molecule, far too high. The methods' agreement is therefore also counted without it. A value “on a cluster” is a hybrid's on the slab, corrected to the named method on a cluster that is cut from it, and so isn't independent of that hybrid's."}, {"for": ["HI"], "about": "Plane-wave PAW DFT on slabs in VASP 6.6.1, with no zero-point terms. A learned potential proposed the structures, r²SCAN+rVV10 converged them, and any other method is a single point on those. Where 17 saddles from the same search were set against experiments, mostly for small molecules on silicon and metals, r²SCAN+rVV10's energy from the gas was off by 0.38 eV on average (70% of their mean size), and too low in 16. Against seven measured activation energies of eliminations from silanes, halodisilanes and germanes in the gas, r²SCAN+rVV10 with zero-point terms was off by 0.18 eV on average (8%), and missed our mark on the changes between like reactions (0.28 eV off, or about 100% of their mean size). On those molecules ωB97M-V (7%) and CCSD(T) (5%) met our marks. The highest step of one atom's removal didn't predict the measured activation energies of eight whole etches of Si and SiO₂, and missed our mark. Three of those, all by halogens or their atoms, had a stage for which no path to a stable product was found, and the other five were off by 0.8 eV on average (about 80%). These checks, and any counts of repeated searches, are from calculations in our DFT code, another code. The quickest 26 of 28 steps that were searched afresh in both codes had the same sort of outcome, though in one a search found only a part of the path. Their r²SCAN+rVV10 barriers and other energies differed by a mean 0.018 eV (under 2%), and by at most 0.05 eV but for two reaction energies (0.13 and 0.28 eV), whose searches probably found different products. The other 2 weren't compared. RPBE has no dispersion term, so can put a state that dispersion binds, as it does a large adsorbed molecule, far too high. The methods' agreement is therefore also counted without it."}], "members": [{"member": "HCl", "note": "Its own record lists a doubt.", "r²SCAN+rVV10": -0.23, "HSE06-D3(BJ)": -0.27, "rev-vdW-DF2": -0.24, "RPBE": 0.05, "ωB97M-V on a cluster": -0.23}, {"member": "HF", "note": "Its own record lists a doubt.", "r²SCAN+rVV10": -0.24, "HSE06-D3(BJ)": -0.2, "rev-vdW-DF2": -0.22, "RPBE": -0.05, "ωB97M-V on a cluster": -0.18}, {"member": "HI", "r²SCAN+rVV10": -0.23, "HSE06-D3(BJ)": -0.35, "rev-vdW-DF2": -0.27, "RPBE": 0.07}, {"member": "H₂O", "note": "Its own record lists a doubt.", "r²SCAN+rVV10": -0.23, "HSE06-D3(BJ)": -0.21, "rev-vdW-DF2": -0.21, "RPBE": 0.04, "ωB97M-V on a cluster": -0.19}], "agreement": {"margin": 0.03, "all methods but RPBE and ωB97M-V on a cluster": {"on_each_member's_sign": {"agree": 4, "disagree": 0}, "on_each_pair's_order": {"agree": 0, "disagree": 0, "too_close_to_tell": 6}}, "all methods": {"on_each_member's_sign": {"agree": 1, "disagree": 3}, "on_each_pair's_order": {"agree": 0, "disagree": 2, "too_close_to_tell": 4}}, "HSE06-D3(BJ) against r²SCAN+rVV10": {"on_each_member's_sign": {"agree": 4, "disagree": 0}, "on_each_pair's_order": {"agree": 0, "disagree": 0, "too_close_to_tell": 6}, "mean_difference": -0.025, "mean_absolute_difference_as_percent_of_the_mean_size": 23.7, "mean_absolute_difference_in_changes_between_members_as_percent_of_their_mean_size": null}, "rev-vdW-DF2 against r²SCAN+rVV10": {"on_each_member's_sign": {"agree": 4, "disagree": 0}, "on_each_pair's_order": {"agree": 0, "disagree": 0, "too_close_to_tell": 6}, "mean_difference": -0.0025, "mean_absolute_difference_as_percent_of_the_mean_size": 9.7, "mean_absolute_difference_in_changes_between_members_as_percent_of_their_mean_size": null}, "RPBE against r²SCAN+rVV10": {"on_each_member's_sign": {"agree": 1, "disagree": 3}, "on_each_pair's_order": {"agree": 0, "disagree": 0, "too_close_to_tell": 6}, "mean_difference": 0.26, "mean_absolute_difference_as_percent_of_the_mean_size": 111.8, "mean_absolute_difference_in_changes_between_members_as_percent_of_their_mean_size": null}, "ωB97M-V on a cluster against r²SCAN+rVV10": {"on_each_member's_sign": {"agree": 3, "disagree": 0}, "on_each_pair's_order": {"agree": 0, "disagree": 0, "too_close_to_tell": 3}, "mean_difference": 0.0333, "mean_absolute_difference_as_percent_of_the_mean_size": 14.3, "mean_absolute_difference_in_changes_between_members_as_percent_of_their_mean_size": null}}}, {"quantity": "the reaction energy, in eV", "methods_and_checks": [{"for": ["HCl", "HF", "H₂O"], "about": "Plane-wave PAW DFT on slabs in VASP 6.6.1, with no zero-point terms. A learned potential proposed the structures, r²SCAN+rVV10 converged them, and any other method is a single point on those. Where 17 saddles from the same search were set against experiments, mostly for small molecules on silicon and metals, r²SCAN+rVV10's energy from the gas was off by 0.38 eV on average (70% of their mean size), and too low in 16. Against seven measured activation energies of eliminations from silanes, halodisilanes and germanes in the gas, r²SCAN+rVV10 with zero-point terms was off by 0.18 eV on average (8%), and missed our mark on the changes between like reactions (0.28 eV off, or about 100% of their mean size). On those molecules ωB97M-V (7%) and CCSD(T) (5%) met our marks. The highest step of one atom's removal didn't predict the measured activation energies of eight whole etches of Si and SiO₂, and missed our mark. Three of those, all by halogens or their atoms, had a stage for which no path to a stable product was found, and the other five were off by 0.8 eV on average (about 80%). These checks, and any counts of repeated searches, are from calculations in our DFT code, another code. The quickest 26 of 28 steps that were searched afresh in both codes had the same sort of outcome, though in one a search found only a part of the path. Their r²SCAN+rVV10 barriers and other energies differed by a mean 0.018 eV (under 2%), and by at most 0.05 eV but for two reaction energies (0.13 and 0.28 eV), whose searches probably found different products. The other 2 weren't compared. RPBE has no dispersion term, so can put a state that dispersion binds, as it does a large adsorbed molecule, far too high. The methods' agreement is therefore also counted without it. A value “on a cluster” is a hybrid's on the slab, corrected to the named method on a cluster that is cut from it, and so isn't independent of that hybrid's."}, {"for": ["HI"], "about": "Plane-wave PAW DFT on slabs in VASP 6.6.1, with no zero-point terms. A learned potential proposed the structures, r²SCAN+rVV10 converged them, and any other method is a single point on those. Where 17 saddles from the same search were set against experiments, mostly for small molecules on silicon and metals, r²SCAN+rVV10's energy from the gas was off by 0.38 eV on average (70% of their mean size), and too low in 16. Against seven measured activation energies of eliminations from silanes, halodisilanes and germanes in the gas, r²SCAN+rVV10 with zero-point terms was off by 0.18 eV on average (8%), and missed our mark on the changes between like reactions (0.28 eV off, or about 100% of their mean size). On those molecules ωB97M-V (7%) and CCSD(T) (5%) met our marks. The highest step of one atom's removal didn't predict the measured activation energies of eight whole etches of Si and SiO₂, and missed our mark. Three of those, all by halogens or their atoms, had a stage for which no path to a stable product was found, and the other five were off by 0.8 eV on average (about 80%). These checks, and any counts of repeated searches, are from calculations in our DFT code, another code. The quickest 26 of 28 steps that were searched afresh in both codes had the same sort of outcome, though in one a search found only a part of the path. Their r²SCAN+rVV10 barriers and other energies differed by a mean 0.018 eV (under 2%), and by at most 0.05 eV but for two reaction energies (0.13 and 0.28 eV), whose searches probably found different products. The other 2 weren't compared. RPBE has no dispersion term, so can put a state that dispersion binds, as it does a large adsorbed molecule, far too high. The methods' agreement is therefore also counted without it."}], "members": [{"member": "HCl", "note": "Its own record lists a doubt.", "r²SCAN+rVV10": -0.46, "HSE06-D3(BJ)": 0.05, "rev-vdW-DF2": -0.26, "RPBE": -1.16, "ωB97M-V on a cluster": -0.19}, {"member": "HF", "note": "Its own record lists a doubt.", "r²SCAN+rVV10": -0.92, "HSE06-D3(BJ)": -0.29, "rev-vdW-DF2": -0.65, "RPBE": -1.58, "ωB97M-V on a cluster": -0.64}, {"member": "HI", "r²SCAN+rVV10": -0.35, "HSE06-D3(BJ)": 0.08, "rev-vdW-DF2": -0.2, "RPBE": -1.09}, {"member": "H₂O", "note": "Its own record lists a doubt.", "r²SCAN+rVV10": -0.56, "HSE06-D3(BJ)": 0.03, "rev-vdW-DF2": -0.31, "RPBE": -1.19, "ωB97M-V on a cluster": -0.29}], "agreement": {"margin": 0.03, "all methods but RPBE and ωB97M-V on a cluster": {"on_each_member's_sign": {"agree": 1, "disagree": 2, "too_close_to_tell": 1}, "on_each_pair's_order": {"agree": 4, "disagree": 0, "too_close_to_tell": 2}}, "all methods": {"on_each_member's_sign": {"agree": 1, "disagree": 2, "too_close_to_tell": 1}, "on_each_pair's_order": {"agree": 4, "disagree": 0, "too_close_to_tell": 2}}, "HSE06-D3(BJ) against r²SCAN+rVV10": {"on_each_member's_sign": {"agree": 1, "disagree": 2, "too_close_to_tell": 1}, "on_each_pair's_order": {"agree": 4, "disagree": 0, "too_close_to_tell": 2}, "mean_difference": 0.54, "mean_absolute_difference_as_percent_of_the_mean_size": 94.3, "mean_absolute_difference_in_changes_between_members_as_percent_of_their_mean_size": 37.6}, "rev-vdW-DF2 against r²SCAN+rVV10": {"on_each_member's_sign": {"agree": 4, "disagree": 0}, "on_each_pair's_order": {"agree": 6, "disagree": 0}, "mean_difference": 0.218, "mean_absolute_difference_as_percent_of_the_mean_size": 38.0, "mean_absolute_difference_in_changes_between_members_as_percent_of_their_mean_size": 22.7}, "RPBE against r²SCAN+rVV10": {"on_each_member's_sign": {"agree": 4, "disagree": 0}, "on_each_pair's_order": {"agree": 5, "disagree": 0, "too_close_to_tell": 1}, "mean_difference": -0.682, "mean_absolute_difference_as_percent_of_the_mean_size": 119.2, "mean_absolute_difference_in_changes_between_members_as_percent_of_their_mean_size": 20.4}, "ωB97M-V on a cluster against r²SCAN+rVV10": {"on_each_member's_sign": {"agree": 3, "disagree": 0}, "on_each_pair's_order": {"agree": 3, "disagree": 0}, "mean_difference": 0.273, "mean_absolute_difference_as_percent_of_the_mean_size": 42.3, "mean_absolute_difference_in_changes_between_members_as_percent_of_their_mean_size": 2.2}}}]}